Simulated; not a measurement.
{"formula": "AgCuInGaTe4", "space_group": "I-4", "property": "point defect", "of": {"defect": "Mg on Ga's site"}, "method": {"name": "DD-RSH-CAM supercell at one k-point, with the atoms held where r²SCAN+rVV10 left them after a search in PBEsol, and corrected for its size", "program": "VASP 6.6.1, with our DFT code for the band gap and the permittivities, and pydefect 0.10.1 for the correction", "known_error": "Four deep acceptors' levels were 0.4 to 1.2 eV deeper than measured."}, "notes": ["Charges from +1 to −1 were calculated, in a supercell of 48 atoms whose images lie 11.6 Å apart. There, at one mean-value k-point, away from Γ, VASP relaxed eight defect structures with PBEsol, and then, with r²SCAN+rVV10, the best at each charge that the defect held. A relaxation stops, often at its first step in the second functional, once it is predicted to gain under 4 meV more in the first or 8 meV in the second, and that gain is counted. One that runs out of steps may have up to 50 meV left. The size correction (after Kumagai and Oba) uses a static permittivity of 12.8 to 13.4 by axis.", "Only the nearest neighbours are listed, so longer bonds may be left out.", "A shallow level's depth isn't the hybrid's own, since the model takes its mass and permittivity from the study in r²SCAN.", "The remaining notes are on the crystal's structure and ground state.", "r²SCAN+rVV10 puts Cu's and Ag's filled d levels too high, so such a compound's gap is typically 0.6 to 1.1 eV too narrow, and can close.", "With spin–orbit coupling a gap in r²SCAN+rVV10 is usually too narrow, so it needn't be nearer the real one than the gap without."], "caution": "Some of these results are doubtful; see the notes after them.", "values": {"host_band_gap_eV": 1.4, "stable_charges": [0, -1], "transition_levels": [{"charges": "0/-1", "above_valence_band_eV": 0.03, "below_conduction_band_eV": 1.37, "kind": "shallow acceptor"}]}, "structure": {"cell": {"a": 6.256, "c": 12.25}, "sites": [["Ag", "2a", 0, 0, 0], ["Cu", "2c", 0, 0.5, 0.25], ["In", "2d", 0, 0.5, 0.75], ["Ga", "2b", 0, 0, 0.5], ["Te", "8g", 0.2241, 0.2581, 0.3744]], "relaxed_in": "r²SCAN+rVV10", "starting_structure": "a calculated one from the Materials Project"}, "ground_state": {"method": "r²SCAN+rVV10", "program": "our DFT code", "energy_above_hull_meV_per_atom": 5, "magnetic_order": "none"}, "notes_on_the_results": {"notes": ["VASP then ran DD-RSH-CAM on two of the defect's structures and on the perfect cell, with the atoms held. Those are the states that were stable in r²SCAN or might become so, and the hybrid hasn't tested any other charge. The valence-band top is the perfect cell's highest level, moved by r²SCAN's step from its k-point to the true top, and the gap of 1.4 eV is DD-RSH-CAM's by our DFT code. These values leave out spin–orbit coupling, which narrows the ground state's gap by 0.18 eV. DD-RSH-CAM's share of exact exchange falls from 100% at short range to 9% at long range, which is the inverse of the crystal's electronic permittivity, and is half way between at 0.4 Å. In our tests DD-RSH-CAM gives Cu₂O its measured gap, but makes those of CuCl, CuBr and CuI 0.5 to 0.8 eV too wide.", "As the Fermi level rises through the gap, the defect's charge goes from 0 to −1. (0/−1) is shallow: no deeper state of its hole was found, and a hydrogen-like model with a calculated band mass of 0.31 free-electron masses binds it by roughly 0.025 eV. No positive state was found to be stable in the gap.", "Counting from the valence-band top, the study from r²SCAN+rVV10's energies, in HSE06's gap of 1.1 eV, has (0/−1) shallow, about 0.025 eV from the valence-band top by a hydrogen-like model.", "At a charge of −1, it has 4 Te at 2.73 Å, where Ga had 4 Te at 2.63 Å.", "In DD-RSH-CAM some of the charge is in a band at a charge of 0, so that state is left out.", "These further numbers aren't settled. A state at a charge of 0 isn't counted, since some of the charge is in a band. If it is counted, then by DD-RSH-CAM's own states, at 0 and −1, (0/−1) lies 0.13 eV above the valence-band top. The energy of so spread a hole depends on the cell. At its one k-point, the perfect crystal's highest filled level lies 0.19 eV below the valence-band top, and the hole gains up to 0.15 eV by exchange with itself."]}, "run_times": {"this_property": ["Our DFT code, r²SCAN DFPT permittivity and Born charges with their ground state (8 atoms, 144 k-points, further k-points of its own for the field's response): 2.1 min on 16 vCPUs (AMD EPYC).", "Our DFT code, RPA@r²SCAN dielectric matrix at one q-point with its ground state (8 atoms, 4 k-points, 1,000 empty bands, 150 eV screening cutoff): 26 s on 16 vCPUs (AMD EPYC).", "Our DFT code, DD-RSH-CAM single point (8 atoms, 75 k-points): 73 s on 16 vCPUs (AMD EPYC).", "Our DFT code, DD-RSH-CAM's screened stand-in single point with band energies (8 atoms, 75 k-points, bands at 1 k-point): 1.8 min on 16 vCPUs (AMD EPYC).", "Our DFT code, r²SCAN single point, 2 runs (8 atoms): 13 s (36 k-points) and 27 s (144 k-points) on 4 vCPUs (Intel Xeon Platinum 8488C).", "Our DFT code, r²SCAN single point with band energies, 3 runs (8 atoms): from 14 s (5×5×5 k-mesh, bands at 3 k-points) to 46 s (75 k-points, bands at 4 k-points) on 4 vCPUs, summing to 1.7 min.", "Our DFT code, HSE06 single point with band energies (8 atoms, 75 k-points, bands at 1 k-point): 69 s on 16 vCPUs (Intel Xeon).", "Our DFT code, r²SCAN DFPT Γ-point phonons, permittivity and Born charges with their ground state (8 atoms, 144 k-points, further k-points of its own for the field's response): 2.8 min on 16 vCPUs (Intel Xeon).", "pydefect, finite-size charge corrections, 8 runs: 2 to 3 s each on 4 vCPUs, summing to 21 s.", "Its runs, timed or not, include those on the perfect crystal, and the semilocal search for the defect's structures."]}}